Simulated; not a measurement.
{"formula": "ZnGeP2", "space_group": "I-42d", "property": "point defect", "of": {"defect": "Fe on Zn's site"}, "method": {"name": "HSE06 supercell at one k-point, with the atoms held where r²SCAN left them after a search in PBEsol, and corrected for its size", "program": "VASP 6.6.1, with our DFT code for the band gap and the permittivities, and pydefect 0.10.1 for the correction", "known_error": "Twelve levels of V to Ni in five semiconductors, none an oxide or halide, lay 0.2 eV too near the valence band on average and up to 0.75."}, "notes": ["Charges from +2 to −4 were calculated, in a supercell of 48 atoms whose images lie 10.1 Å apart. There, at one mean-value k-point, away from Γ, VASP relaxed 32 defect structures with PBEsol, and then, with r²SCAN, the best at each charge that the defect held. A relaxation stops, often at its first step in the second functional, once it is predicted to gain under 4 meV more in the first or 8 meV in the second, and that gain is counted. One that runs out of steps may have up to 50 meV left. The size correction (after Kumagai and Oba) uses a static permittivity of 12.1 to 12.4 by axis.", "Where Fe has a partly filled d or f shell, its levels are less sure, since its structures and spins are r²SCAN's, and a hybrid too can misplace such a shell.", "An electron that might trap itself beside it wasn't sought. Only the nearest neighbours are listed, so longer bonds may be left out.", "The remaining notes are on the crystal's structure and ground state.", "The gap in r²SCAN is typically 20 to 30% too narrow, by our tests."], "caution": "The crystal's structure or ground state is in some doubt; see the notes after the results.", "values": {"host_band_gap_eV": 1.89, "stable_charges": [0, -1], "transition_levels": [{"charges": "0/-1", "above_valence_band_eV": 1.38, "below_conduction_band_eV": 0.51}]}, "structure": {"cell": {"a": 5.447, "c": 10.73}, "sites": [["Zn", "4a", 0, 0, 0], ["Ge", "4b", 0, 0, 0.5], ["P", "8d", 0.2542, 0.25, 0.125]], "relaxed_in": "r²SCAN", "starting_structure": "a measured one from the Crystallography Open Database"}, "ground_state": {"method": "r²SCAN", "program": "our DFT code", "energy_above_hull_meV_per_atom": 0, "magnetic_order": "none"}, "notes_on_the_results": {"notes": ["VASP then ran HSE06 on five of the defect's structures and on the perfect cell, with the atoms held. Those are the states that were stable in r²SCAN or might become so, and the hybrid hasn't tested any other charge. The valence-band top is the perfect cell's highest level, moved by r²SCAN's step from its k-point to the true top, and the gap of 1.9 eV is HSE06's by our DFT code.", "As the Fermi level rises through the gap, the defect's charge goes from 0 to −1. (0/−1) lies 1.38 eV above the valence-band top and 0.51 eV below the conduction-band bottom. No positive state was found to be stable in the gap (though the crossing (+1/0) lies only 0.07 eV inside the valence band).", "Counting from the valence-band top, the study from r²SCAN's energies, in the same gap, has (+1/0) at 0.16 eV; (0/−1) at 0.98 eV.", "At a charge of 0, with four unpaired electrons and 94% of the atoms' spin on one Fe, it has 4 P at 2.32 Å, where Zn had 4 P at 2.36 Å. At a charge of −1, with three unpaired electrons and 94% of the atoms' spin on one Fe, it has 4 P at 2.25 Å, where Zn had 4 P at 2.36 Å.", "The remaining notes are on the crystal's structure and ground state.", "Learned potentials relaxed some other structures of this formula and put them higher, and DFT didn't calculate them, so one may still be lower."]}, "run_times": {"this_property": ["Our DFT code, r²SCAN single point (8 atoms, 75 k-points): 3 s on 4 vCPUs (AMD EPYC).", "Our DFT code, HSE06 single point with band energies (8 atoms, 5×5×5 k-mesh, bands at 3 k-points): 34 s on 16 vCPUs (AMD EPYC).", "Our DFT code, r²SCAN single point with band energies (8 atoms, 147 k-points, bands at 4 k-points): 4 s on 4 vCPUs (AMD EPYC).", "Our DFT code, r²SCAN DFPT Γ-point phonons, permittivity and Born charges with their ground state (8 atoms, 5×5×5 k-mesh, 6×6×6 k-mesh for the field's response in a reduced basis): 2.2 min on 16 vCPUs (Intel Xeon).", "pydefect, finite-size charge corrections, 43 runs: 2 to 4 s each on 4 vCPUs, summing to 99 s.", "Its runs, timed or not, include those on the perfect crystal, and the semilocal search for the defect's structures."]}}